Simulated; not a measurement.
{"material": "amorphous Si₆₅Y₃₅ oxide", "family": "silicate glasses and oxynitrides", "design": {"base": "Si", "second": "Y", "second_percent": 35, "third": null, "third_percent": 0, "fourth": null, "fourth_percent": 0, "nitrogen": 0}, "nominal_atomic_percent": {"O": 64.6, "Si": 23.01, "Y": 12.39}, "method": "One cell of this glass, which learned potentials quenched from the melt and DFT then relaxed. One cell's values scatter about the glass's. Springs kept the hot anions from pairing. So fast a quench leaves more disorder than a real glass has, and the composition may really crystallise or unmix. VASP then calculated the cells in r²SCAN+rVV10 at one k-point, without spin. A cell counts as relaxed if no force is over 0.15 eV/Å. A learned potential proposes how the ions follow a strain or a field, and directions in which it slides are pinned. That can leave one cell's modulus a fifth too high. The moduli are Voigt's averages, an upper bound. Neighbours are counted within 1.32 times the cation's usual distance to its three nearest anions, and their means are over the cations. The mean bond length averages each kind of bond's median. The formation energy is from the elements' crystals and molecules, whose runs had their own cutoff and k-meshes, with no correction. The electrons' responses are plain r²SCAN's. The spectrum is of independent electrons on a finer mesh, with the empty bands raised by HSE06's shift. Tauc's line is fitted where α is 30,000 to 200,000 per cm, and no gap is given where it ends well below the cells' lowest transitions. The index is at 633 nm, from ε∞ in a finite field, with that spectrum's dispersion.", "check_against_measurements": {"summary": "Against measurements on dense films and bulk glasses of oxides and oxynitrides, this method's mean error, and its root-mean-square error in a change, were: density 1% low and 5% (45 cases); Young's modulus 18% low and 21% (29 cases); index 1% high and 3% (34 cases); dielectric constant κ 3% low and 37% (76 cases); Tauc gap 13% low and 23% (31 cases, and 1 with no value). Over amorphous materials of all sorts, they were 1% high and 2% for 50 bond lengths, and 1% high and 13% for 53 coordination numbers. No formation energy or thermal conductivity was compared.", "properties": {"density": {"bar": "met", "least_change_taken_as_resolved": "12%"}, "Young's modulus": {"bar": "missed, with an error in a change of 21% (23% among films), against a bar of 11% and 64% for predicting no change", "least_change_taken_as_resolved": "26%"}, "refractive index": {"bar": "missed, with an error in a change of 4.1% among films, against a bar of 3.5% and 19% for predicting no change", "least_change_taken_as_resolved": "7%"}, "dielectric constant κ": {"bar": "missed, with an error in a change of 37% (45% among films), against a bar of 15% and 90% for predicting no change", "least_change_taken_as_resolved": "57%"}, "Tauc gap": {"bar": "missed, with an error in a change of 23%, against a bar of 9% and 39% for predicting no change", "least_change_taken_as_resolved": "26%"}, "mean bond length": {"bar": "missed, with an error in a change of 2.7% among films, against a bar of 2% and 22% for predicting no change", "least_change_taken_as_resolved": "4%"}, "mean coordination number": {"bar": "missed, with an error in a change of 13% (15% among films), against a bar of 10% and 69% for predicting no change", "least_change_taken_as_resolved": "17%"}}}, "atoms_in_the_cell": {"O": 62, "Si": 22, "Y": 12}, "density_g_per_cm3": 3.306, "mean_coordination": 4.794, "mean_bond_length_angstrom": 1.932, "formation_energy_ev_per_atom": -3.261, "static_dielectric_constant": 8.326, "refractive_index": 1.654, "tauc_gap_ev": 6.661, "electronic_dielectric_constant": 2.691, "hse06_gap_between_levels_at_gamma_ev": 5.916, "failures": ["It gave no elastic constants. They came out unstable, which this method's noise can cause."], "structure_from_the_learned_potential": {"cubic_cell_side_angstrom": 11.124, "positions_angstrom": {"O": [[0.029, 9.518, 8.685], [3.337, 10.018, 8.34], [5.117, 2.107, 5.74], [10.637, 1.603, 1.439], [3.827, 10.685, 5.684], [5.727, 8.16, 9.264], [3.823, 10.876, 0.701], [2.051, 1.726, 0.897], [7.521, 6.325, 10.325], [5.085, 1.674, 9.368], [6.566, 10.902, 2.327], [4.751, 7.318, 0.866], [4.572, 2.276, 0.822], [3.94, 3.689, 7.215], [5.629, 10.771, 7.79], [6.386, 6.319, 7.687], [6.193, 4.015, 3.615], [9.551, 10.192, 10.725], [3.728, 5.944, 8.487], [2.53, 5.887, 0.405], [7.83, 9.747, 4.415], [7.467, 8.604, 7.08], [9.939, 3.429, 3.509], [8.251, 9.051, 1.872], [6.892, 6.23, 2.023], [5.898, 8.434, 3.051], [1.57, 10.511, 2.65], [8.573, 2.306, 10.376], [0.989, 5.484, 5.885], [10.385, 7.417, 6.902], [0.144, 1.393, 4.217], [1.469, 8.84, 6.583], [6.866, 3.901, 6.792], [2.307, 8.174, 1.738], [6.781, 11.078, 10.119], [5.313, 5.658, 5.499], [9.206, 7.087, 3.387], [4.491, 6.101, 3.095], [4.046, 3.977, 9.882], [3.124, 8.146, 10.29], [7.354, 2.283, 1.54], [8.539, 4.515, 0.887], [7.904, 5.886, 5.407], [9.645, 6.907, 0.781], [2.285, 2.215, 5.709], [7.175, 1.62, 7.755], [0.291, 3.21, 10.674], [0.97, 9.684, 0.09], [0.291, 0.77, 10.085], [0.947, 6.54, 8.456], [1.727, 4.003, 8.623], [3.707, 3.931, 4.483], [10.301, 4.652, 7.348], [10.857, 8.74, 2.206], [3.792, 1.227, 2.994], [7.47, 1.787, 5.143], [10.103, 9.783, 6.177], [9.007, 0.848, 3.141], [4.793, 8.474, 6.889], [6.351, 3.731, 10.684], [10.167, 1.975, 6.826], [9.882, 5.182, 9.921]], "Si": [[7.754, 3.207, 0.297], [10.241, 1.88, 3.014], [3.068, 7.364, 0.582], [6.178, 7.987, 7.716], [4.327, 10.091, 7.046], [6.31, 0.722, 8.798], [8.859, 5.821, 10.964], [7.102, 9.537, 2.999], [6.637, 2.362, 6.381], [3.249, 4.403, 8.467], [3.69, 2.972, 5.806], [0.122, 5.975, 7.146], [3.481, 1.131, 1.391], [1.156, 9.336, 1.678], [5.567, 7.035, 2.297], [11.112, 8.953, 7.134], [4.929, 4.927, 4.111], [9.481, 7.939, 2.037], [0.598, 1.803, 0.218], [6.668, 5.44, 6.341], [11.016, 10.263, 10.141], [4.985, 2.824, 10.497]], "Y": [[9.277, 0.486, 5.363], [10.05, 2.996, 8.8], [8.281, 0.238, 0.793], [0.238, 3.381, 5.622], [0.925, 5.248, 10.263], [4.583, 9.869, 10.168], [5.5, 6.07, 10.027], [2.704, 7.849, 8.084], [8.728, 8.017, 5.469], [2.267, 0.318, 4.406], [6.077, 1.731, 3.281], [8.244, 5.041, 3.237]]}}, "structure_relaxed_by_dft": {"cubic_cell_side_angstrom": 11.037, "positions_angstrom": {"O": [[0.1, 9.498, 8.534], [3.353, 9.922, 8.233], [5.079, 2.065, 5.699], [10.541, 1.534, 1.382], [3.948, 10.587, 5.592], [5.649, 8.083, 9.234], [3.743, 10.685, 0.759], [2.058, 1.719, 0.88], [7.434, 6.311, 10.204], [5.085, 1.624, 9.312], [6.472, 10.834, 2.321], [4.697, 7.403, 0.913], [4.587, 2.127, 0.905], [3.861, 3.555, 7.223], [5.668, 10.63, 7.778], [6.336, 6.243, 7.671], [6.056, 4.006, 3.596], [9.477, 10.168, 10.547], [3.666, 5.797, 8.515], [2.624, 5.825, 0.422], [7.761, 9.688, 4.425], [7.525, 8.503, 7.13], [9.861, 3.389, 3.433], [8.127, 8.981, 1.857], [6.761, 6.165, 1.989], [5.834, 8.362, 3.147], [1.573, 10.499, 2.585], [8.498, 2.367, 10.211], [1.136, 5.415, 5.847], [10.415, 7.389, 6.741], [0.159, 1.37, 4.163], [1.569, 8.85, 6.427], [6.801, 3.863, 6.771], [2.187, 8.096, 1.725], [6.773, 10.983, 10.095], [5.173, 5.591, 5.52], [9.134, 7.0, 3.327], [4.366, 6.08, 3.105], [3.821, 3.766, 9.901], [3.068, 8.086, 10.188], [7.351, 2.322, 1.544], [8.485, 4.542, 0.83], [7.763, 5.86, 5.327], [9.59, 6.93, 0.704], [2.248, 2.07, 5.715], [7.177, 1.56, 7.653], [0.293, 3.281, 10.688], [0.954, 9.649, 0.047], [0.331, 0.843, 9.936], [0.967, 6.519, 8.373], [1.577, 3.951, 8.532], [3.582, 3.864, 4.49], [10.196, 4.669, 7.165], [10.711, 8.783, 2.187], [3.702, 1.162, 3.061], [7.417, 1.833, 5.035], [10.099, 9.734, 6.026], [8.951, 0.783, 3.097], [4.852, 8.374, 6.818], [6.225, 3.72, 10.638], [10.123, 1.982, 6.742], [9.827, 5.213, 9.762]], "Si": [[7.693, 3.223, 0.264], [10.167, 1.836, 2.96], [3.036, 7.349, 0.592], [6.2, 7.903, 7.72], [4.389, 9.99, 6.971], [6.341, 0.702, 8.753], [8.795, 5.834, 10.812], [7.012, 9.487, 3.016], [6.6, 2.338, 6.313], [3.14, 4.265, 8.458], [3.629, 2.869, 5.793], [0.187, 5.932, 7.041], [3.404, 1.025, 1.464], [1.111, 9.319, 1.638], [5.472, 7.007, 2.334], [0.078, 8.929, 6.986], [4.783, 4.89, 4.116], [9.384, 7.901, 2.004], [0.61, 1.83, 0.203], [6.569, 5.391, 6.308], [10.948, 10.245, 9.983], [4.902, 2.733, 10.48]], "Y": [[9.186, 0.511, 5.321], [10.071, 3.044, 8.691], [8.247, 0.242, 0.814], [0.275, 3.354, 5.509], [0.934, 5.294, 10.232], [4.566, 9.82, 10.094], [5.397, 6.014, 10.059], [2.763, 7.751, 7.976], [8.674, 7.942, 5.42], [2.193, 0.15, 4.494], [5.941, 1.746, 3.22], [8.129, 4.958, 3.19]]}}, "run_times": ["melt and quench on the learned potential PET-MAD-S 1.6 (with VASP's single points, to correct its pressure), 6 runs (96 to 99 atoms): 3,608 to 5,957 s each on 4 vCPUs (AMD EPYC, Intel Xeon).", "r²SCAN+rVV10 relaxation in VASP, 6 runs (96 to 99 atoms): 372 to 734 s each on 16 vCPUs (AMD EPYC, Intel Xeon).", "r²SCAN response to a field in VASP, 4 runs (96 to 99 atoms): 1,043 to 3,424 s each on 16 vCPUs (AMD EPYC).", "r²SCAN+rVV10 force constants in VASP, 4 runs (96 to 99 atoms): 418 to 922 s each on 16 vCPUs (AMD EPYC, Intel Xeon).", "r²SCAN+rVV10 elastic constants in VASP, 4 runs (96 to 99 atoms): 927 to 1,111 s each on 16 vCPUs (AMD EPYC).", "HSE06 levels in VASP, 4 runs (96 to 99 atoms): 208 to 269 s each on 16 vCPUs (AMD EPYC).", "r²SCAN optical spectrum in VASP, 4 runs (96 to 99 atoms): 512 to 789 s each on 16 vCPUs (AMD EPYC, Intel Xeon).", "r²SCAN+rVV10 elastic constants in VASP, with no result, 2 runs: 712 to 899 s each on 16 vCPUs (AMD EPYC, Intel Xeon)."]}